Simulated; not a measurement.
{"formula": "Mn5Al", "space_group": "Cmmm", "property": "orbital make-up of the electronic states", "method": {"name": "r²SCAN, with Löwdin's projections of the states", "program": "our DFT code", "known_error": "In our tests on 61 crystals, our DFT code and VASP agreed within 0.05 eV on a centre and 1 point on a share nine times in ten, but another choice of orbitals often changes a share by 10 to 60% of itself, and typically moves a centre by 0.1 eV, or by 0.3 for an early metal's d and 0.7 for a metal's p."}, "notes": ["Our DFT code projects the states on free atoms' orbitals, made orthogonal by Löwdin's method, and our own script averages over energy, so counts and shares are approximate.", "A shell's centre is the mean energy of the middle 80% of its filled states, over all its element's atoms, and its marks are the means around their 10% and 90% points. Its count includes its share of the bonds, so a formally empty shell has one too.", "Energies are from the Fermi level, and states are counted down to −12 eV, or −17 for Al 3p. A shell may have gaps between its marks, so its centre is a mean and needn't be a level. Weight in a distant band can pull a mark far out, and the centre too.", "Densities of states are of both spins, and are converged to about 5%, except beside narrow peaks and in dips. Those at the Fermi level are averaged over about 0.1 eV, so beside a steep edge they take in its tail.", "The rest of the states lies in shells that aren't named, such as most elements' outer s, or in no orbital, as between the atoms. Most metals' empty p shells aren't projected on, so their neighbours' counts and shares take in part of that weight.", "The remaining notes are on the crystal's structure and ground state.", "A non-collinear magnetic order, of which none was calculated, may be lower.", "r²SCAN can give a metal moments that are too large, or that the real one lacks, and can choose the wrong order.", "r²SCAN's large moments on Mn made several metals' volumes over 5% too large in our tests."], "caution": "The crystal's structure or ground state is in some doubt; see the notes after the results.", "structure": {"cell": {"a": 3.87, "b": 11.063, "c": 3.867}, "sites": [["Mn", "2a", 0, 0, 0], ["Mn", "4i", 0, 0.334, 0], ["Mn", "4j", 0, 0.1692, 0.5], ["Al", "2c", 0.5, 0, 0.5]], "relaxed_in": "r²SCAN", "starting_structure": "a calculated one from the Alexandria database"}, "values": {"filled_shells": {"Mn 3d": {"electrons_per_atom": 5.7, "centre_eV": -2.78, "lower_mark_eV": -4.4, "upper_mark_eV": -0.8}, "Al 3p": {"electrons_per_atom": 2.8, "centre_eV": -3.29, "lower_mark_eV": -6.1, "upper_mark_eV": -0.8}}, "states_at_the_fermi_level_per_eV_per_atom": 0.63, "mean_states_per_eV_per_atom_in_ranges_from_the_fermi_level": {"−1.5 to 0 eV": 0.75, "−0.3 to 0 eV": 0.69, "0 to 0.3 eV": 0.61, "0 to 1.5 eV": 0.84}, "shares_at_the_fermi_level_percent": {"Mn 3d": 75, "Al 3p": 8, "the rest": 16}, "states_at_the_fermi_level_per_eV_per_atom_of_its_element": {"Mn 3d": 0.57, "Al 3p": 0.32}}, "ground_state": {"method": "r²SCAN", "program": "our DFT code", "energy_above_hull_meV_per_atom": 24, "magnetic_order": "ferrimagnetic", "kind_of_order_is_decided_in_this_method": false}, "notes_on_the_results": {"notes": ["Within 1.5 eV of the Fermi level the density of states, per eV and atom and averaged over about 0.1 eV, is highest (1.07) at +0.80 eV. Within 1.5 eV of the Fermi level it is lowest (0.60) at +0.10 eV.", "The remaining notes are on the crystal's structure and ground state.", "The crystal's relaxation moved far from the starting structure.", "The magnetic order is undecided, since most of the net moment is that of Mn spins, alone or in chains or layers, on which the other spins' couplings largely cancel, and no order was obtained that differs only in that these alternate.", "In its magnetic order, a distortion shifts atoms by up to 0.08 Å, which is averaged out in the structure that is given."]}, "run_times": {"this_property": ["Our DFT code, r²SCAN single point with density of states (6 atoms, 900 k-points, 5,508-point k-mesh for the density of states, spin-polarised): 80 s on 16 vCPUs (AMD EPYC)."]}}